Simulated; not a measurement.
{"formula": "Na3CuF7", "space_group": "Cm", "property": "altermagnetism and spin splitting", "method": {"name": "r²SCAN", "program": "dft", "known_error": "Its classing of a given order agreed with a second analysis for all 137 antiferromagnets in our tests, so it is as sure as the calculated order and structure."}, "notes": ["In the calculated order, spins are opposed in all of the Cu–Cu pairs at 5.31 Å and in none at 5.56 Å. The real crystal's pattern can be another.", "The remaining notes are on the crystal's structure and ground state.", "r²SCAN can choose the wrong magnetic order, or give one to a crystal that really has none."], "caution": "The crystal's structure or ground state is in some doubt; see the notes after the results.", "structure": {"cell": {"a": 7.11, "b": 7.878, "c": 5.564, "beta": 117.31}, "sites": [["Na", "2a", 0, 0, 0], ["Na", "4b", 0.0006, 0.2872, 0.5286], ["Cu", "2a", 0.5021, 0, 0.0319], ["F", "2a", 0.3441, 0, 0.2273], ["F", "2a", 0.6573, 0, 0.8337], ["F", "2a", 0.9961, 0, 0.5604], ["F", "4b", 0.1717, 0.3275, 0.2646], ["F", "4b", 0.3314, 0.173, 0.7999]], "relaxed_in": "r²SCAN", "starting_structure": "a calculated one from the Alexandria database"}, "values": {"is_altermagnet": false, "largest_spin_moment_within_a_sphere_μB": 1.23}, "ground_state": {"method": "r²SCAN", "program": "dft", "energy_above_hull_meV_per_atom": 73, "magnetic_order": "antiferromagnetic"}, "notes_on_the_results": {"notes": ["It isn't an altermagnet, since a translation takes one spin's atoms to the other's, which makes the two spins' bands the same at every k-point. None of the orders that were searched is one.", "The remaining notes are on the crystal's structure and ground state.", "Without a U, the gap in r²SCAN of a compound with moments on an open d shell can be several times too narrow."]}}